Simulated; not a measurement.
{"formula": "CaMg6In6", "space_group": "Immm", "property": "plasma frequency and Fermi velocity", "method": {"name": "r²SCAN", "program": "The DFT code and BoltzTraP2 26.3.1", "known_error": "In our tests on 28 metals, its plasma frequencies missed the measured ones by 13% in the median and were mostly too high, most of all in the magnets Fe and FeSn, at 1.7 and 2.6 times the measured."}, "notes": ["BoltzTraP2 interpolated the bands from 2178 irreducible k-points. The sums over the Fermi surface are at 300 K, without spin–orbit coupling. The plasma frequency is Drude's, unscreened. All electrons are taken to have one mean free path λ, which isn't calculated. Correlations that make electrons heavier are left out."], "structure": {"cell": {"a": 6.127, "b": 9.762, "c": 10.474}, "sites": [["Ca", "2a", 0, 0, 0], ["Mg", "4h", 0, 0.2579, 0.5], ["Mg", "8k", 0.25, 0.25, 0.25], ["In", "4g", 0, 0.3487, 0], ["In", "4i", 0, 0, 0.3418], ["In", "4j", 0.5, 0, 0.1749]], "relaxed_in": "r²SCAN", "starting_structure": "a calculated one from the Alexandria database"}, "values": {"plasma_frequency_eV": 4.8, "rms_fermi_velocity_1e5_m_per_s": 8.15, "resistivity_times_mean_free_path_1e-16_ohm_m2": 18.5, "lowest_plasma_frequency_eV": 4.06, "highest_plasma_frequency_eV": 5.13, "resistivity_times_mean_free_path_along_best_axis_1e-16_ohm_m2": 16.3, "resistivity_times_mean_free_path_along_worst_axis_1e-16_ohm_m2": 24.6}, "ground_state": {"method": "r²SCAN", "program": "dft", "energy_above_hull_meV_per_atom": 34, "magnetic_order": "none"}, "notes_on_the_results": {"notes": ["The plasma frequency is 5.13 eV along c, 5.12 along a and 4.06 along b, with a root mean square of 4.80. On their own k-mesh, these sums have 0.32 states per eV and atom at the Fermi level.", "The resistivity times λ is 16.3 × 10⁻¹⁶ Ω m² along a, 16.6 along c and 24.6 along b, with a harmonic mean of 18.5."]}, "run_times": {"this_property": ["r²SCAN single point with band energies, 10 runs (13 atoms, 160 k-points): from 12 s (bands at 51 k-points) to 41 s (bands at 1,089 k-points) on 16 vCPUs (AMD EPYC), summing to 4.3 min.", "BoltzTraP2, band interpolation and Boltzmann transport, 5 runs (13 atoms): from 5 s (7 bands, 51 irreducible k-points) to 28 s (8 bands, 2,178 irreducible k-points) on 4 vCPUs (AMD EPYC), summing to 58 s.", "Together these used 72 vCPU-minutes."]}}